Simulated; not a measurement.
{"formula": "CuSbS2", "space_group": "Pnma", "property": "the electronic and static permittivities, Born charges and optical vibrations at Γ", "method": {"name": "the dielectric response, starting from the crystal as relaxed in RPBE", "program": "our DFT code", "run_in": "RPBE", "as_run": ["Our DFT code calculated the response to a field and the vibrations at Γ by perturbation theory in RPBE, for the relaxed crystal."], "by_quantity": ["birefringence: RPBE, of the electrons alone, at long wavelengths; in size", "refractive index: RPBE, of the electrons alone, at long wavelengths"], "in_general": "Perturbation theory gives the electronic permittivity and, except in most magnets, the Born charges. Where it can't take the ground state's functional, another stands in. Harmonic vibrations give the ions' part. Against measurements, r²SCAN's electronic permittivity was typically 5% off (HSE06's 2%), at worst 31% high or 66% low, and the top frequency 3%. Across 120 crystals, r²SCAN's static permittivity was typically 4% off below 20, and 21% above. Our DFT code gives the electrons' response and force constants. A repeat uses VASP. Our own scripts take slopes where runs give only forces or Berry phases, impose symmetry and sum rules, find the modes, and apply Gonze and Lee's formulas.", "caveats": ["In our tests r²SCAN's ε∞ was 7% above measurement in GaAs, but 29% in Cu₂O, whose band edge has d states."]}, "notes": ["Our DFT code calculated the response to a field and the vibrations at Γ by perturbation theory in RPBE, for the relaxed crystal."], "caution": "Some of these results are doubtful; see the notes after them.", "structure": {"cell": {"a": 6.23, "b": 3.881, "c": 14.818}, "sites": [["Cu", "4c", 0.2586, 0.25, 0.1718], ["Sb", "4c", 0.2586, 0.25, 0.9325], ["S", "4c", 0.1322, 0.25, 0.3217], ["S", "4c", 0.3679, 0.25, 0.5985]], "relaxed_in": "RPBE", "starting_structure": "a measured one from the Crystallography Open Database"}, "values": {"electronic_permittivity": 13.11, "static_permittivity": 24.0, "refractive_index": 3.621, "birefringence": 0.28, "lowest_optical_vibration_at_Γ_in_cm⁻¹": 30, "highest_vibration_at_Γ_without_the_longitudinal_shift_in_cm⁻¹": 311, "highest_vibration_at_Γ_with_the_longitudinal_shift_in_cm⁻¹": 318}, "notes_on_the_results": {"notes": ["Electronic permittivity ε∞, with the ions held: 12.22 along a, 14.26 along b and 12.86 along c, with a mean of 13.11. Well below the gap and above the vibrations, the mean gives a refractive index of 3.621, and the birefringence is 0.280. Light that passes straight through the layers has indices of 3.496 and 3.776, which differ by 0.280. In RPBE, whose gaps are usually too narrow, the least direct gap is only 0.79 eV, so the index and the figures that follow from it may be too large. In our tests r²SCAN's ε∞ was 7% above measurement in GaAs, but 29% in Cu₂O, whose band edge has d states.", "Born charges in e, as means over directions: Cu +0.85 (principal values +0.64, +0.93 and +0.99), Sb +3.36 (principal values +1.56, +3.61 and +4.91), S1 −1.96 (principal values −3.74, −1.48 and −0.65), S2 −2.26 (principal values −2.66, −2.16 and −1.95).", "Static permittivity, with the ions free and the cell held: 14.9 along a, 38.8 along b and 18.4 along c, with a mean of 24.0. For a field straight across the layers it is 18.4. Of the 10.9 that the ions add to the mean, 4.16 comes from the vibration at 59 cm⁻¹ (kinetic energy 49% Cu, 41% Sb and 10% S), 3.89 from that at 179 cm⁻¹ (72% S and 19% Cu) and 1.37 from that at 156 cm⁻¹ (79% S and 21% Sb). The polar vibrations' mean frequency, weighted by what each adds and taken over inverse squares, is 87 cm⁻¹.", "Optical vibrations at Γ, without the longitudinal shift, run from 30 to 311 cm⁻¹, and number 45. The lowest one's kinetic energy is 75% Sb and 15% S, and the highest one's 87% S and 13% Sb. With the field that a long polar wave brings, the highest frequency in any direction is 318 cm⁻¹."], "on_the_method": {"caveats": ["In RPBE, whose gaps are usually too narrow, the least direct gap is only 0.79 eV, so the index and the figures that follow from it may be too large."]}}, "run_times": {"this_calculation": ["Our DFT code, RPBE DFPT Γ-point phonons, permittivity and Born charges with their ground state (16 atoms, 112 k-points, 1,296-point k-mesh for the field's response in a reduced basis): 6.4 min on 16 vCPUs (AMD EPYC)."]}}